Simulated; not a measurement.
{"formula": "Ca2NiPoO6", "space_group": "P2_1/c", "property": "orbital make-up of the electronic states", "method": {"name": "r²SCAN+U (U = 2.4 eV on Ni), with Löwdin's projections of the states", "program": "our DFT code", "known_error": "In our tests on eleven compounds of Cr to Ni, VASP's U, which acts on other orbitals than our DFT code's, gave the d states 1 to 9 points more of the valence edge, in one made the lowest empty state another band's, and moved the d states' centre up by up to 0.4 eV and the anion's p down by up to 0.6 in the five where those were compared, while another choice of orbitals often changes a share by 10 to 60% of itself."}, "notes": ["Our DFT code projects the states on free atoms' orbitals, made orthogonal by Löwdin's method, and our own script averages over energy, so counts and shares are approximate.", "A shell's centre is the mean energy of the middle 80% of its filled states, over all its element's atoms, and its marks are the means around their 10% and 90% points. Its count includes its share of the bonds, so a formally empty shell has one too.", "What a shell has below the lowest energy that is counted, as in the 2s bands of N, O and F, is left out, so its count can be short.", "Energies are from the valence-band top, and states are counted down to −12 eV. A shell may have gaps between its marks, so its centre is a mean and needn't be a level. Weight in a distant band can pull a mark far out, and the centre too.", "The U lowers the filled states of the shell that it acts on and raises the empty ones, so these figures depend on its size.", "The shares of the highest filled and the lowest empty state are means over any states that are degenerate with them. Those within 0.3 eV can differ, since a flatter band nearby can outweigh that state.", "The rest of the states lies in shells that aren't named, such as most elements' outer s, or in no orbital, as between the atoms. At the lowest empty state it is so large that the named shells are a poor description. Most metals' empty p shells aren't projected on, so their neighbours' counts and shares take in part of that weight.", "The empty d shell of Ca is projected on for the shares, and not for the counts.", "The d shell of Ca is wide enough to take in part of the neighbours' states, so its weight in the filled states can be too high.", "These states are calculated without spin–orbit coupling, which would split Po 6p.", "The remaining notes are on the crystal's structure and ground state.", "Nearly all the compounds of Po from which the hull is built are copies of like elements' compounds, so a missing competing phase is likelier than usual.", "In our tests on oxides of divalent Mn or Ni, the gap in r²SCAN with a U was mostly too narrow, by up to 1.8 eV.", "r²SCAN+U can choose the wrong magnetic order, or give one to a crystal that really has none."], "values": {"filled_shells": {"Ni 3d": {"electrons_per_atom": 8.2, "centre_eV": -2.63, "lower_mark_eV": -4.8, "upper_mark_eV": -0.7}, "Po 6p": {"electrons_per_atom": 1.3, "centre_eV": -5.02, "lower_mark_eV": -5.8, "upper_mark_eV": -2.7}, "O 2p": {"electrons_per_atom": 5.1, "centre_eV": -2.22, "lower_mark_eV": -5.1, "upper_mark_eV": -0.7}}, "shares_within_0.3_eV_of_the_valence_band_top_percent": {"O 2p": 73, "Ni 3d": 23, "Ca 3d": 1, "the rest": 3}, "shares_within_0.3_eV_of_the_conduction_band_bottom_percent": {"O 2p": 60, "Ca 3d": 1, "the rest": 38}, "shares_of_the_highest_filled_state_percent": {"O 2p": 73, "Ni 3d": 24, "Ca 3d": 1, "the rest": 3}, "shares_of_the_lowest_empty_state_percent": {"O 2p": 58, "the rest": 42}}, "structure": {"cell": {"a": 5.505, "b": 5.694, "c": 9.528, "beta": 124.44}, "sites": [["Ca", "4e", 0.2301, 0.0583, 0.7471], ["Ni", "2a", 0, 0, 0], ["Po", "2d", 0.5, 0, 0.5], ["O", "4e", 0.1472, 0.1987, 0.4482], ["O", "4e", 0.2472, 0.7046, 0.4426], ["O", "4e", 0.3571, 0.04, 0.2507]], "relaxed_in": "r²SCAN+U (U = 2.4 eV on Ni)", "starting_structure": "a guess, made by putting other elements into another crystal's structure, with its cell estimated from like compounds, by learned potentials and a fit to DFT's volumes"}, "ground_state": {"method": "r²SCAN+U", "program": "our DFT code", "energy_above_hull_meV_per_atom": 17, "magnetic_order": "antiferromagnetic"}, "run_times": {"this_property": ["Our DFT code, r²SCAN+U single point with density of states, 2 runs (40 atoms, 4×4×4 k-mesh, 7×7×7 k-mesh for the density of states, spin-polarised): 7.3 to 8.4 min each on 16 vCPUs (Intel Xeon).", "Of these, the runs added for the analysis of the shells (methods run: r²SCAN+U) used 2.0 vCPU-hours.", "Of these, the runs added for the analysis of the band edges (methods run: r²SCAN+U) used 2.2 vCPU-hours.", "A calculation may also rest on runs that weren't added for it."]}}